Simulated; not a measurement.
{"formula": "Dy2O3", "space_group": "Ia-3", "property": "point defect", "of": {"defect": "interstitial W"}, "method": {"name": "DD-RSH-CAM supercell at one k-point, with the atoms relaxed from where r²SCAN left them after a search in PBEsol, and corrected for its size, with r²SCAN's changes of energy in a larger supercell of 160 atoms", "program": "VASP 6.6.1, with our DFT code for the band gap and the permittivities, and pydefect 0.10.1 for the correction", "known_error": "Only four levels of V to Ni in semiconductors were checked, which were 0.5 eV from measured ones on average and up to 1.2; those tests had no larger supercell, no relaxation in the hybrid and no 4d or 5d guest. This method failed a later check on impurities of many sorts, though it would have passed without the cases in Ge. It missed 6 of 24 measured levels, and we allowed at most a fifth. With each missed one put at a band edge, it was off by 19% of the gap on average, and a guess of mid-gap by 28%. That leaves out 82 more, which it hadn't settled or hadn't been run for. Of the 17 in hosts other than Ge it missed 3, and was off by 14%, against that guess's 25%."}, "notes": ["Each charge's spin was chosen at a k-point that splits degenerate levels, and in PBEsol unless another came close there, so a higher one may be the true one. Only its likeliest places were calculated, so a lower one may have been missed. Only the nearest neighbours are listed, so longer bonds may be left out.", "Spin–orbit coupling is left out, though it is strong in the 5d shell of W, so any level or spin that involves that shell is less sure.", "The remaining notes are on the crystal's structure and ground state.", "Dy is calculated as trivalent, with its 4f electrons held in the core, so their moment and levels are left out. Its PAW file is pslibrary's, regenerated with an added f projector that was set by agreement with VASP.", "The gap in r²SCAN is usually too narrow, but the 4f levels that are left out, above all Pr's and Tb's, can really lie inside a wide gap, and make the real one narrower still."], "caution": "Some of these results are doubtful; see the notes after them.", "values": {"host_band_gap_eV": 6.91, "stable_charges": [6, 5, 4, 3, 2, 1, 0], "further_charges_may_be_stable": true, "transition_levels": [{"charges": "+6/+5", "above_valence_band_eV": 1.82, "below_conduction_band_eV": 5.09}, {"charges": "+5/+4", "above_valence_band_eV": 2.6, "below_conduction_band_eV": 4.31}, {"charges": "+4/+3", "above_valence_band_eV": 2.91, "below_conduction_band_eV": 4.0}, {"charges": "+3/+2", "above_valence_band_eV": 4.26, "below_conduction_band_eV": 2.65}, {"charges": "+2/+1", "above_valence_band_eV": 4.48, "below_conduction_band_eV": 2.43}, {"charges": "+1/0", "above_valence_band_eV": 5.35, "below_conduction_band_eV": 1.56}], "capture_of_a_carrier": {"charge_before": 4, "captures": "electron", "zero_phonon_line_eV": 4.0, "relaxation_energy_eV": 1.21, "mean_phonon_energy_meV": 62, "huang_rhys_factor": 19.3, "classical_barrier_to_nonradiative_capture_eV": 1.62, "emission_peak_if_radiative_eV": 2.79, "emission_width_at_300_K_eV": 0.71}}, "structure": {"cell": {"a": 10.598}, "sites": [["Dy", "8a", 0, 0, 0], ["Dy", "24d", 0.2825, 0, 0.25], ["O", "48e", 0.0986, 0.141, 0.6295]], "relaxed_in": "r²SCAN", "starting_structure": "a calculated one from the Materials Project"}, "ground_state": {"method": "r²SCAN", "program": "our DFT code", "energy_above_hull_meV_per_atom": 0, "magnetic_order_without_4f_moments": "none"}, "notes_on_the_results": {"notes": ["Charges from +6 to 0 were calculated, in a supercell of 80 atoms whose images lie 10.6 Å apart. There, at one mean-value k-point, away from Γ, VASP relaxed 27 defect structures with PBEsol, and then, with r²SCAN, the best at each charge that the defect held. A relaxation stops, often at its first step in the second functional, once it is predicted to gain under 4 meV more in the first or 8 meV in the second, and that gain is counted. One that runs out of steps may have up to 50 meV left. The size correction (after Kumagai and Oba) uses a static permittivity of 12.8.", "VASP then relaxed the perfect cell and seven of the defect's structures in DD-RSH-CAM, on the same lattice. The perfect cell's atoms moved by up to 0.02 Å, which gained 0.08 eV, and the defect's structures were given the same moves beforehand. The valence-band top is the perfect cell's highest level, moved by r²SCAN's step from its k-point to the true top. The gap of 6.91 eV is DD-RSH-CAM's by our DFT code on r²SCAN's structure, plus the 0.02 eV by which relaxing widened it at the cell's k-point. The 4f electrons of Dy are held in the core, so any band edge, level or trapping that they would bring is left out. DD-RSH-CAM's share of exact exchange falls from 100% at short range to 26% at long range, which is the inverse of the crystal's electronic permittivity, and is half way between at 0.4 Å.", "With r²SCAN, VASP also relaxed the states that are stable or nearly so in a larger supercell, of 160 atoms whose images lie 15.0 Å apart, and corrected them likewise. That changed their energies by +0.38 eV at +6, +0.19 eV at +5, +0.13 eV at +4, +0.06 eV at +3, +0.01 eV at +2, −0.02 eV at +1 and −0.04 eV at 0. DD-RSH-CAM wasn't run in that cell, and its energies at those charges are given the same changes. A still larger cell might move a level by up to as much again, either way.", "As the Fermi level rises through the gap, the defect's charge goes from +6 to +5, then +4, then +3, then +2, then +1, then 0. (+6/+5) lies 1.82 eV above the valence-band top and 5.09 eV below the conduction-band bottom. (+5/+4) lies 2.60 eV above the valence-band top and 4.31 eV below the conduction-band bottom. (+4/+3) lies 2.91 eV above the valence-band top and 4.00 eV below the conduction-band bottom. (+3/+2) lies 4.26 eV above the valence-band top and 2.65 eV below the conduction-band bottom. (+2/+1) lies 4.48 eV above the valence-band top and 2.43 eV below the conduction-band bottom. (+1/0) lies 5.35 eV above the valence-band top and 1.56 eV below the conduction-band bottom. No negative state was found to be stable in the gap.", "Counting from the valence-band top, the study from r²SCAN's energies, in HSE06's gap of 5.5 eV, has (+6/+5) at 1.03 eV; (+5/+4) at 1.67 eV; (+4/+3) at 1.88 eV; (+3/+2) at 3.09 eV; (+2/+1) at 3.32 eV; (+1/0) at 4.21 eV. That puts (+6/+5) 4.46 eV, (+5/+4) 3.82 eV, (+4/+3) 3.60 eV, (+3/+2) 2.39 eV, (+2/+1) 2.16 eV and (+1/0) 1.27 eV below HSE06's conduction-band bottom.", "At a charge of +4, with two unpaired electrons and 83% of the atoms' spin on one W, it has 6 O at 2.00 to 2.08 Å. At a charge of +3, with three unpaired electrons and 85% of the atoms' spin on one W, it has 6 O at 2.11 Å. At a charge of +5, with one unpaired electron and 79% of the atoms' spin on one W, it has 6 O at 1.89 to 2.01 Å. At a charge of +2, with two unpaired electrons and 84% of the atoms' spin on one W, it has 6 O at 2.16 to 2.19 Å. At a charge of +6, it has 6 O at 1.90 Å.", "The defect's own relaxation in DD-RSH-CAM gained 0.15 eV at +6, 0.13 eV at +5, 0.08 eV at +4, 0.06 eV at +3, 0.03 eV at +2, 0.02 eV at +1 and 0.02 eV at 0.", "At a charge of +4 the defect can capture an electron from the conduction-band bottom, which frees 4.00 eV. The atoms then move, by 2.9 amu^½ Å in mass-weighted distance, and give 1.21 eV to phonons, so the emission peaks at 2.79 eV. Of that relaxation, 0.30 eV is the correction for the cell's size, mostly for the ions' polarisation beyond it. The motion and its forces are only those within the cell. By the forces that set off that motion, the phonons' mean energy is 62 meV, and so the Huang–Rhys factor is 19. That makes the band 0.65 eV wide at half its height in the cold, and 0.71 eV at 300 K. The two states' parabolas cross 1.6 eV up, which is the classical barrier to capture without light. Any error in DD-RSH-CAM's gap passes into these energies. Stiff modes rule the phonons' mean energy, so the Huang–Rhys factor is a lower bound. This isn't the light of a transition within W's own d or f shells, which wasn't calculated. This hybrid's light wasn't checked against measurement.", "Where W has a partly filled d or f shell, its levels are less sure, since its starting structures and spins come from semilocal functionals, and a hybrid too can misplace such a shell. No run was made at a negative charge, since the search stops where PBEsol shows no level of the defect's own for more electrons, so such a state isn't ruled out. At a charge of +6 the correction for the cell's size is 5.7 eV. It takes the charge as a point, and hasn't been tested here at so high a charge, so what rests on that state is less sure than usual.", "The charge +2 is stable by only 0.11 eV, which is within this method's error, so it may not be stable at all. In our tests on nine oxides of Zn, Cd or main-group metals, DD-RSH-CAM's gap was always wider than the measured one, by 0.7 eV on average. So this gap may be too wide, and levels may lie nearer one edge or both than is given.", "The functionals r²SCAN, HSE06 and DD-RSH-CAM agree that this defect can turn positive (a donor level), and that it is stable at a charge of +6, +5, +4, +3, +2, +1 and 0. A level counts here however deep it is, and needn't dope the crystal. Further charges may be stable in each. Of the levels that can be compared, (+6/+5) differs most: r²SCAN, HSE06 and DD-RSH-CAM put it 19%, 17% and 26% of the way up their gaps, and differ by 9% of the gap. These results aren't independent: each hybrid starts from r²SCAN's structures and spins and tries no other charge, and r²SCAN takes HSE06's band edges.", "Across a series of dopants between the atoms in this crystal, r²SCAN, HSE06 and DD-RSH-CAM mostly agree on the trend of the levels that all three give as values. Among 8 dopants, 32 pairs of those levels have the same charges and lie at least 5% of the gap apart in some functional, and all three put 27 of these pairs in the same order. That leaves out any level that one of them doesn't settle, on which they may agree less. On whether a dopant can turn positive, negative, both or neither anywhere in the gap, they agree for 7 of the 7 whose stable charges all three give.", "The remaining notes are on the crystal's structure and ground state.", "Only estimates put some other structures of this formula higher, so one may still be lower. They rest partly on a stored DFT result in VASP's r²SCAN+rVV10, shifted by a fit to the scale of our DFT code's r²SCAN, and partly on a structure that a learned potential relaxed, and DFT didn't."]}, "run_times": {"this_property": ["Our DFT code, r²SCAN DFPT permittivity and Born charges with their ground state (40 atoms, 3×3×3 k-mesh): 87 s on 16 vCPUs (AMD EPYC).", "Our DFT code, RPA@r²SCAN dielectric matrix at one q-point with its ground state (40 atoms, 1 k-point, 2,483 empty bands, 100 eV screening cutoff): 50 s on 16 vCPUs (AMD EPYC).", "Our DFT code, DD-RSH-CAM single point (40 atoms, 2×2×2 k-mesh): 90 s on 16 vCPUs (AMD EPYC).", "Our DFT code, DD-RSH-CAM's screened stand-in single point with band energies (40 atoms, 2×2×2 k-mesh, bands at 2 k-points): 3.1 min on 16 vCPUs (AMD EPYC).", "Our DFT code, r²SCAN single point (40 atoms, 3×3×3 k-mesh): 10 s on 4 vCPUs (AMD EPYC).", "Our DFT code, HSE06 single point with band energies (40 atoms, 2×2×2 k-mesh, bands at 2 k-points): 2.6 min on 16 vCPUs (AMD EPYC).", "Our DFT code, r²SCAN single point with band energies (40 atoms, 32 k-points, bands at 4 k-points): 18 s on 4 vCPUs (AMD EPYC).", "Our DFT code, r²SCAN DFPT Γ-point phonons, permittivity and Born charges with their ground state (40 atoms, 3×3×3 k-mesh): 9.3 min on 16 vCPUs (AMD EPYC).", "pydefect, finite-size charge corrections, 44 runs: 2 to 3 s each on 4 vCPUs (AMD EPYC), summing to 1.7 min.", "Its runs, timed or not, include those on the perfect crystal, and the semilocal search for the defect's structures."]}}